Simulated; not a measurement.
{"formula": "YIr2", "space_group": "Fd-3m", "property": "relaxed structure and ground state", "method": {"name": "r²SCAN", "program": "ABINIT 10.8.3", "in_general": "The crystal is relaxed with density functional theory in ABINIT, a plane-wave PAW code, using r²SCAN, a meta-GGA functional, with spin. DFT starts from a learned potential's guess (PET-MAD or PET-OMat) where that lies near the starting structure, and from the starting structure too where the guess goes far. A few collinear magnetic orders are tried wherever a moment survives, and the relaxation keeps the starting symmetry unless such an order lowers it. All this is at 0 K, for perfectly ordered crystals, without zero-point energy, spin–orbit coupling, a Hubbard U or long-range dispersion forces. ABINIT's PAW files are the JTH set, which was made with PBE."}, "structure": {"origin_choice": 2, "cell": {"a": 7.544}, "sites": [["Y", "8a", 0.125, 0.125, 0.125], ["Ir", "16d", 0.5, 0.5, 0.5]], "relaxed_in": "r²SCAN", "starting_structure": "a measured one from the Crystallography Open Database", "before_relaxation": {"space_group": "Fd-3m", "origin_choice": 2, "cell": {"a": 7.5}, "sites": [["Y", "8a", 0.125, 0.125, 0.125], ["Ir", "16d", 0.5, 0.5, 0.5]]}}, "values": {"volume_Å3_per_atom": 17.89, "density_g_per_cm3": 14.65, "formation_energy_eV_per_atom": -0.881, "band_gap_eV": 0.0, "magnetic_order": "none"}, "measured": ["Measured at an unlisted temperature: a = 7.500 Å (Compton and Matthias, Acta Crystallographica 12, 651, 1959; COD 2310885). The relaxed volume is 1.8% larger."], "notes_on_the_results": {"notes": ["Relaxed YIr₂: space group Fd-3m, 6 atoms in the primitive cell, 17.89 Å³ per atom, 14.65 g/cm³", "Neighbours: Y has 12 Ir at 3.13 Å and 4 Y at 3.27 Å. Ir has 6 Ir at 2.67 Å and 6 Y at 3.13 Å [icosahedron].", "Formation energy: −0.881 eV per atom, from hcp Y (space group P6_3/mmc, ferromagnetic in r²SCAN, unlike the real metal; the moments lower it by about 40 meV per atom) and fcc Ir (space group Fm-3m).", "Magnetism: no moments. No lower state came from starting with parallel spins.", "Band gap (r²SCAN): none, so it is a metal. The density of states at the Fermi level, averaged over about 0.1 eV, is 0.52 per eV per atom."]}, "run_times": {"this_calculation": ["ABINIT, r²SCAN single point, 4 runs (6 atoms): from 50 s (6×6×6 k-mesh, light settings) to 2.0 min (6×6×6 k-mesh, spin-polarised, light settings) on 16 vCPUs (AMD EPYC), summing to 5.5 min.", "The learned potential PET-OMat, finite-difference Hessian to precondition DFT's relaxation (6 atoms): 12 s on 4 vCPUs (AMD EPYC).", "ABINIT, r²SCAN relaxation (6 atoms, 6×6×6 k-mesh, 2 steps): 94 s on 16 vCPUs (AMD EPYC).", "ABINIT, r²SCAN single point with band energies (6 atoms, 432 k-points, bands at 45 k-points): 1.8 min on 16 vCPUs (AMD EPYC).", "Together these used 2.4 vCPU-hours."]}}